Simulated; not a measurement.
{"formula": "TiAg4Zn5", "space_group": "P4/mmm", "property": "Bader charges", "method": {"name": "r²SCAN, with Bader's analysis of the density", "program": "our DFT code", "known_error": "In our tests on over 100 crystals, our DFT code's and VASP's mean charges of an element differed by 0.01 e in the median, and by about 0.3 e at most, in perchlorates, where our DFT code's match a calculation with all the electrons."}, "notes": ["Sites are numbered by element in the order of the structure's list, and are given only where an element's atoms differ by 0.05 e or more.", "A Bader charge is not an oxidation state: in a salt it's usually smaller, and in an alloy it also counts how the atoms share the space.", "Our own script averages the atoms' charges, and gives any maximum of the density on a bond between two like atoms of a non-metal or metalloid to those atoms.", "Electrons between the atoms, as in an electride, count as an atom's unless the density has a maximum there.", "The remaining notes are on the crystal's structure and ground state.", "r²SCAN can give a metal moments that are too large, or that the real one lacks, and can choose the wrong order."], "caution": "The crystal's structure or ground state is in some doubt; see the notes after the results.", "values": {"mean_charges_e": {"Ti": 1.04, "Ag": -0.27, "Zn": 0.01}, "charges_of_unlike_sites_e": {"Zn1": 0.27, "Zn2": -0.38, "Zn3": 0.27}, "mean_basin_volumes_Å3": {"Ti": 12.4, "Ag": 17.6, "Zn": 14.5}}, "structure": {"cell": {"a": 2.898, "c": 18.485}, "sites": [["Ti", "1a", 0, 0, 0], ["Ag", "2g", 0, 0, 0.201], ["Ag", "2g", 0, 0, 0.4003], ["Zn", "1d", 0.5, 0.5, 0.5], ["Zn", "2h", 0.5, 0.5, 0.1013], ["Zn", "2h", 0.5, 0.5, 0.3003]], "relaxed_in": "r²SCAN", "starting_structure": "a calculated one from the Alexandria database"}, "ground_state": {"method": "r²SCAN", "program": "our DFT code", "energy_above_hull_meV_per_atom": 40, "magnetic_order": "ferromagnetic", "kind_of_order_is_decided_in_this_method": false}, "notes_on_the_results": {"notes": ["The remaining notes are on the crystal's structure and ground state.", "The magnetic order is undecided, since the lowest states are too close to rank with confidence."]}, "run_times": {"this_property": ["Our DFT code, r²SCAN single point with Bader charges, 2 runs (10 atoms, 1,152 k-points, spin-polarised): 42 to 69 s each on 16 vCPUs (AMD EPYC)."]}}